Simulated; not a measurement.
{"formula": "HoB6", "space_group": "Pm-3m", "property": "plasma frequency and Fermi velocity", "method": {"name": "r²SCAN", "program": "Our DFT code and BoltzTraP2 26.3.1", "known_error": "In our tests on 28 metals, its plasma frequencies missed the measured ones by 13% in the median and were mostly too high, most of all in the magnets Fe and FeSn, at 1.7 and 2.6 times the measured."}, "notes": ["BoltzTraP2 interpolated the bands from 140 irreducible k-points. The sums over the Fermi surface are at 300 K, without spin–orbit coupling. The plasma frequency is Drude's, unscreened. All electrons are taken to have one mean free path λ, which isn't calculated. Correlations that make electrons heavier are left out.", "The remaining notes are on the crystal's structure and ground state.", "Ho is calculated as trivalent, with its 4f electrons held in the core, so their moment and levels are left out. Its PAW file is pslibrary's, regenerated with an added f projector that was set by agreement with VASP."], "structure": {"cell": {"a": 4.077}, "sites": [["Ho", "1a", 0, 0, 0], ["B", "6f", 0.1986, 0.5, 0.5]], "relaxed_in": "r²SCAN", "starting_structure": "a calculated one from the Materials Project"}, "values": {"plasma_frequency_eV": 6.01, "rms_fermi_velocity_1e5_m_per_s": 11.0, "resistivity_times_mean_free_path_1e-16_ohm_m2": 15.7}, "ground_state": {"method": "r²SCAN", "program": "our DFT code", "energy_above_hull_meV_per_atom": 40, "magnetic_order_without_4f_moments": "none"}, "notes_on_the_results": {"notes": ["On their own k-mesh, these sums have 0.11 states per eV and atom at the Fermi level."]}, "run_times": {"this_property": ["Our DFT code, r²SCAN single point with band energies, 3 runs (7 atoms, 686 k-points): from 6 s (bands at 55 k-points) to 10 s (bands at 320 k-points) on 4 vCPUs (AMD EPYC), summing to 22 s.", "BoltzTraP2, band interpolation and Boltzmann transport, 2 runs (7 atoms, 2 bands): 5 s (140 irreducible k-points) and 6 s (55 irreducible k-points) on 4 vCPUs (AMD EPYC).", "Together these used 2.2 vCPU-minutes."]}}